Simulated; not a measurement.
{"material": "amorphous SiO₂/largely crystalline HfO₂ with an oxide layer of 50% Pm and 50% Sm, at 10.9×10¹⁴ cations/cm²", "family": "thinner and thicker dipole layers between amorphous silica and largely crystalline hafnia", "design": {"dopant": "Pm", "codopant": "Sm", "share": 50, "cations": 12}, "added_cations_1e14_per_cm2": {"Pm": 5.44, "Sm": 5.44}, "method": "Learned potentials made this structure. NEP89 quenched the two films, and PET-MAD relaxed them, and then, with every mass set to 25 u, melted the middle of the stack at 5000 K, held it at 3200 K for 4.5 ps, cooled it to 1400 K in 9 ps and then to 100 K, and relaxed it. r²SCAN in our DFT code at 500 eV (PAW, Γ point, dipole correction) then relaxed it for up to 12 steps, towards 0.12 eV/Å. Atoms tagged 0 stayed where the potentials put them, and those tagged 2 moved as one body. The undoped stacks' and crystalline oxides' values were calculated beforehand in our DFT code, with the same PAW files. A threshold shift is the vacuum step of a blank, which is the same stack with a layer of HfO₂, less this stack's. The learned potential is poor for open 4f shells, so it melted La in place of Pm, and only the DFT relaxation tells the two apart. There Pm is trivalent, with its 4f electrons held in the core, so their levels are left out of the gap. The learned potential is poor for open 4f shells, so it melted Y in place of Sm, and only the DFT relaxation tells the two apart. There Sm is trivalent, with its 4f electrons held in the core, so their levels are left out of the gap. The blank's layer has as many cations as this one. What HSE06 adds to the blank is taken from a blank with eight. No cell was tested for whether bonds still join the silica to the hafnia.", "check_against_measurements": "At this dose the method failed its check. With La, Al and Y, mean shifts from the blank were 0.37 V off, where predicting no shift gives 0.29, though the three came out in the measured order. From the stack with no layer, which wasn't the check's zero, they were 0.20 V off. The measured values were interpolated or scaled from other doses, and the other elements and quantities are unchecked at this one. No measured shift was compared for Pm. No measured shift was compared for Sm.", "limits": "There is no silicon channel, gate metal or fixed charge, and the layer was put at the interface by hand. The potentials have no explicit long-range electrostatics. PET-MAD's energies favour large dipoles more than r²SCAN's do, so it probably exaggerates differences between layers. The slab's free faces can set its gap. The melt's height is fixed by an assumed volume for each oxide, which the added thickness mostly repeats.", "note": "This is one small glass. Its step scatters from glass to glass by 0.6 to 1.2 V, depending on the layer, so only the mean of many is a prediction. A state's shares are as our DFT code divides it among the atoms, and another division would give other shares.", "caution": "Some of these results are doubtful; see the notes after them.", "zero_of_the_shifts": "The blank only adds HfO₂ to HfO₂, which should shift nothing, yet its vacuum step lies 0.41 ± 0.05 V from that of the stack with no layer, for an unknown cause. So the zero of these shifts is unsure by about that much, and those from the blank were mostly more negative than the measured ones.", "threshold_shift_of_all_cells_V": {"mean": -0.766, "standard_error": 0.071, "cells": 128, "mean_from_the_stack_with_no_layer": -0.356}, "r2SCAN": {"vacuum_step_hafnia_less_silica_eV": -1.725, "slab_gap_eV": 4.286, "highest_filled_state_shares": {"O": 0.95, "Si": 0.0, "Hf": 0.02, "Pm": 0.02, "Sm": 0.01}, "lowest_empty_state_shares": {"O": 0.4, "Si": 0.0, "Hf": 0.57, "Pm": 0.02, "Sm": 0.01}, "threshold_shift_V": -0.104, "largest_force_left_eV_per_angstrom": 2.208, "dopants": {"Pm": {"effective_coordination_number": 5.72, "oxygen_bond_angstrom": 2.369, "share_of_its_oxygens_on_Si": 0.34, "share_of_its_oxygens_on_Hf": 0.62}, "Sm": {"effective_coordination_number": 5.36, "oxygen_bond_angstrom": 2.332, "share_of_its_oxygens_on_Si": 0.34, "share_of_its_oxygens_on_Hf": 0.66}}, "Si_O_Si_bridges": 40, "oxygens_on_one_Si": 16, "O_O_bonds": 0}, "structure_from_the_learned_potentials": {"cell_angstrom": [10.5, 10.5, 31.0], "elements": "O Si O O O O Si O O O Si O O O Si O O Si O Si O Si O O O Si O Si Si O Si Si O O O O Si O O O O O Si O O O O O Si Si Si Si O O O O O O O O Si O O Si Si Si O O Si O Si O O Hf O Hf Hf Hf Hf O Hf O Hf Hf O O Hf O Hf O Hf O Hf O O Hf O O O Hf O Hf O O O O O O O O O O Hf O O O O O O O O O O O Hf Hf Hf O Hf O O Hf O O O O Hf O Hf O Hf O O O Pm O O O Sm Pm O O Sm O Pm Pm O O Sm Sm Pm O O Pm O O O O O Sm Sm O O O", "tags": "010100001001101001000101011101000010001111011110110101011011111010010011112211221221121212112222111112212221122121222111122212211112121112222121111111111111111111111111111111", "positions_angstrom": [[2.121, 7.28, 5.345], [7.099, 7.708, 9.718], [10.264, 1.556, 8.08], [6.812, 5.475, 13.479], [2.691, 8.242, 7.834], [8.355, 8.876, 6.899], [4.831, 10.38, 6.228], [0.05, 10.174, 6.119], [8.644, 8.433, 13.162], [6.27, 8.581, 8.467], [0.687, 0.964, 6.856], [9.26, 9.59, 19.737], [1.044, 2.481, 10.228], [10.127, 7.461, 5.716], [6.85, 4.313, 12.351], [0.096, 8.623, 8.132], [5.405, 4.219, 6.495], [5.141, 5.748, 10.335], [1.073, 3.748, 7.685], [0.381, 2.865, 8.839], [3.674, 9.359, 5.65], [9.009, 5.158, 10.265], [3.021, 3.514, 5.822], [3.87, 9.548, 11.97], [0.8, 4.905, 5.361], [3.197, 0.15, 15.806], [10.108, 6.056, 11.132], [3.258, 6.322, 12.589], [0.868, 6.426, 5.928], [8.26, 4.368, 11.503], [1.425, 3.586, 6.109], [3.498, 0.993, 8.451], [4.831, 1.484, 5.754], [4.603, 10.494, 7.821], [8.037, 8.726, 10.542], [6.742, 6.724, 6.738], [9.913, 8.779, 6.669], [4.023, 2.496, 8.053], [3.346, 0.713, 10.008], [5.571, 0.971, 11.54], [3.167, 4.99, 13.529], [5.901, 7.154, 10.654], [6.857, 8.356, 6.981], [5.754, 4.5, 11.153], [6.619, 2.95, 13.211], [9.664, 4.038, 9.306], [8.063, 6.324, 9.505], [1.055, 6.288, 7.547], [2.615, 4.974, 15.076], [0.715, 7.208, 11.286], [1.317, 7.613, 8.437], [10.387, 4.644, 16.2], [0.813, 2.128, 5.706], [9.864, 6.142, 15.742], [2.126, 0.716, 7.599], [5.809, 9.556, 13.923], [4.654, 0.782, 16.18], [6.137, 9.443, 5.985], [0.094, 8.691, 11.505], [1.591, 7.283, 9.96], [4.373, 9.035, 13.411], [3.031, 1.454, 12.488], [2.496, 6.486, 15.598], [5.452, 5.758, 7.108], [9.037, 9.142, 11.761], [3.242, 7.932, 6.317], [4.287, 6.706, 6.501], [4.198, 7.407, 13.351], [4.372, 2.923, 6.51], [5.309, 5.519, 8.715], [4.015, 0.64, 11.5], [3.69, 5.955, 11.074], [2.718, 4.397, 20.01], [7.773, 5.844, 20.402], [2.554, 3.382, 23.634], [4.304, 4.796, 24.12], [4.268, 5.831, 20.409], [9.579, 3.081, 21.476], [4.304, 10.043, 24.133], [6.058, 5.908, 23.84], [6.041, 8.497, 21.448], [9.553, 3.378, 23.638], [0.804, 4.794, 24.12], [2.72, 8.615, 21.544], [6.17, 9.797, 19.832], [2.554, 0.656, 23.837], [9.411, 8.543, 21.504], [4.303, 8.67, 25.605], [2.953, 8.066, 18.228], [7.8, 3.421, 25.593], [2.045, 2.738, 17.032], [4.23, 2.093, 21.406], [9.555, 2.128, 25.222], [2.553, 8.63, 23.65], [4.3, 3.424, 25.591], [0.805, 10.042, 24.133], [6.04, 4.582, 20.022], [9.69, 6.99, 20.211], [9.287, 4.356, 19.93], [9.359, 1.133, 15.974], [7.346, 1.168, 15.176], [7.806, 4.794, 24.123], [0.804, 6.228, 25.651], [2.375, 9.684, 16.854], [4.305, 0.985, 25.65], [6.051, 3.384, 23.636], [6.052, 8.631, 23.65], [2.809, 1.811, 18.569], [6.025, 7.053, 19.928], [0.805, 0.984, 25.652], [0.807, 3.422, 25.591], [9.359, 1.858, 19.797], [2.554, 7.375, 25.229], [4.336, 4.554, 22.041], [7.81, 6.228, 25.654], [9.554, 0.651, 23.842], [6.056, 0.656, 23.84], [0.802, 9.394, 21.846], [2.315, 7.096, 20.276], [7.816, 9.849, 21.92], [3.555, 3.96, 15.956], [9.555, 5.906, 23.836], [9.552, 8.628, 23.649], [4.304, 6.229, 25.649], [6.062, 3.149, 21.483], [7.803, 10.042, 24.135], [6.054, 2.132, 25.221], [0.976, 1.988, 21.252], [2.524, 3.221, 21.575], [7.779, 1.989, 21.735], [0.753, 4.517, 21.918], [2.555, 2.132, 25.219], [4.336, 9.858, 21.916], [2.553, 5.908, 23.835], [9.674, 9.598, 16.195], [3.801, 6.223, 18.436], [7.776, 0.613, 20.117], [7.804, 0.983, 25.655], [9.556, 7.374, 25.229], [0.804, 8.669, 25.605], [6.056, 7.377, 25.231], [4.338, 7.326, 21.794], [7.8, 8.668, 25.607], [7.788, 4.524, 22.002], [0.808, 1.521, 12.274], [7.937, 0.939, 17.799], [0.793, 4.504, 17.594], [2.856, 9.559, 19.669], [7.951, 3.272, 18.208], [9.187, 7.858, 17.891], [0.999, 7.604, 17.751], [7.933, 5.86, 18.328], [8.093, 6.832, 14.408], [1.714, 6.938, 12.555], [0.746, 0.559, 19.336], [5.79, 6.156, 17.333], [7.736, 7.338, 21.799], [6.36, 3.862, 16.83], [7.133, 0.766, 12.933], [4.436, 0.712, 19.792], [6.469, 9.838, 16.52], [1.12, 4.203, 15.144], [9.21, 3.526, 16.29], [1.081, 8.256, 15.353], [6.297, 2.005, 19.678], [9.016, 0.242, 11.878], [3.224, 9.577, 14.525], [2.323, 1.46, 15.505], [10.118, 1.389, 14.23], [5.614, 2.732, 15.28], [0.829, 5.499, 19.676], [0.36, 1.676, 17.315], [7.312, 7.643, 16.215], [4.73, 8.448, 17.354]]}, "structure_after_r2SCAN": {"cell_angstrom": [10.5, 10.5, 31.0], "elements": "O Si O O O O Si O O O Si O O O Si O O Si O Si O Si O O O Si O Si Si O Si Si O O O O Si O O O O O Si O O O O O Si Si Si Si O O O O O O O O Si O O Si Si Si O O Si O Si O O Hf O Hf Hf Hf Hf O Hf O Hf Hf O O Hf O Hf O Hf O Hf O O Hf O O O Hf O Hf O O O O O O O O O O Hf O O O O O O O O O O O Hf Hf Hf O Hf O O Hf O O O O Hf O Hf O Hf O O O Pm O O O Sm Pm O O Sm O Pm Pm O O Sm Sm Pm O O Pm O O O O O Sm Sm O O O", "tags": "010100001001101001000101011101000010001111011110110101011011111010010011112211221221121212112222111112212221122121222111122212211112121112222121111111111111111111111111111111", "positions_angstrom": [[2.121, 7.28, 5.345], [7.096, 7.658, 9.634], [10.264, 1.556, 8.08], [7.073, 5.776, 13.089], [2.691, 8.242, 7.834], [8.355, 8.876, 6.899], [4.831, 10.38, 6.228], [0.05, 10.174, 6.119], [7.953, 9.264, 12.644], [6.27, 8.581, 8.467], [0.687, 0.964, 6.856], [8.785, 9.238, 19.142], [1.095, 2.657, 10.239], [10.127, 7.461, 5.716], [6.864, 4.453, 12.229], [0.096, 8.623, 8.132], [5.405, 4.219, 6.495], [5.085, 5.807, 10.288], [1.073, 3.748, 7.685], [0.381, 2.865, 8.839], [3.674, 9.359, 5.65], [8.908, 5.037, 10.08], [3.021, 3.514, 5.822], [3.847, 9.38, 11.838], [0.8, 4.905, 5.361], [2.495, -0.234, 15.382], [10.035, 5.882, 10.918], [3.058, 6.018, 12.334], [0.868, 6.426, 5.928], [8.18, 4.155, 11.264], [1.425, 3.586, 6.109], [3.498, 0.993, 8.451], [4.831, 1.484, 5.754], [4.603, 10.494, 7.821], [8.234, 8.679, 10.16], [6.742, 6.724, 6.738], [9.913, 8.779, 6.669], [4.023, 2.496, 8.053], [3.428, 0.745, 10.021], [5.115, 1.168, 12.166], [2.929, 4.602, 13.134], [5.886, 7.203, 10.628], [6.857, 8.356, 6.981], [5.656, 4.584, 11.142], [6.572, 3.183, 13.153], [9.562, 3.943, 9.118], [7.946, 6.217, 9.403], [1.055, 6.288, 7.547], [2.087, 4.574, 14.558], [0.518, 7.082, 11.252], [1.317, 7.613, 8.437], [9.813, 4.52, 15.416], [0.813, 2.128, 5.706], [9.428, 6.083, 15.122], [2.126, 0.716, 7.599], [5.517, 8.887, 14.037], [3.838, 0.533, 15.873], [6.137, 9.443, 5.985], [-0.214, 8.394, 11.915], [1.444, 7.471, 10.01], [4.112, 8.662, 13.268], [2.5, 1.111, 12.508], [2.086, 6.039, 15.173], [5.452, 5.758, 7.108], [8.999, 9.363, 11.415], [3.242, 7.932, 6.317], [4.287, 6.706, 6.501], [4.004, 7.04, 13.132], [4.372, 2.923, 6.51], [5.309, 5.519, 8.715], [3.723, 0.534, 11.614], [3.527, 5.899, 10.795], [2.187, 4.055, 19.399], [7.252, 5.534, 19.822], [2.001, 3.056, 23.018], [3.751, 4.47, 23.504], [3.728, 5.492, 19.813], [9.015, 2.761, 20.882], [3.751, 9.717, 23.517], [5.505, 5.582, 23.224], [5.491, 8.182, 20.808], [9.0, 3.052, 23.022], [0.251, 4.467, 23.504], [2.175, 8.296, 20.961], [5.614, 9.464, 19.165], [2.001, 0.33, 23.221], [8.857, 8.218, 20.908], [3.75, 8.343, 24.989], [2.328, 7.706, 17.737], [7.247, 3.094, 24.977], [1.278, 2.306, 16.489], [3.68, 1.787, 20.79], [9.002, 1.801, 24.606], [2.0, 8.304, 23.034], [3.747, 3.098, 24.975], [0.252, 9.715, 23.517], [5.5, 4.276, 19.426], [9.134, 6.663, 19.645], [8.734, 4.033, 19.313], [8.745, 0.497, 15.541], [6.776, 0.907, 14.861], [7.253, 4.468, 23.507], [0.25, 5.902, 25.035], [1.653, 9.264, 16.376], [3.751, 0.659, 25.034], [5.498, 3.057, 23.02], [5.498, 8.305, 23.034], [2.005, 1.497, 18.084], [5.508, 6.729, 19.292], [0.252, 0.658, 25.036], [0.254, 3.096, 24.975], [8.845, 1.522, 19.27], [2.001, 7.049, 24.613], [3.77, 4.226, 21.438], [7.256, 5.901, 25.038], [9.001, 0.324, 23.226], [5.503, 0.33, 23.224], [0.242, 9.1, 21.25], [1.779, 6.758, 19.714], [7.264, 9.532, 21.287], [2.766, 3.367, 15.401], [9.002, 5.58, 23.22], [8.999, 8.301, 23.033], [3.751, 5.903, 25.033], [5.507, 2.814, 20.85], [7.25, 9.715, 23.519], [5.501, 1.806, 24.605], [0.417, 1.637, 20.752], [1.958, 2.906, 20.972], [7.188, 1.671, 21.121], [0.205, 4.173, 21.329], [2.002, 1.806, 24.603], [3.789, 9.534, 21.298], [2.0, 5.582, 23.219], [9.169, 8.993, 15.367], [3.256, 5.879, 17.865], [7.229, 0.288, 19.469], [7.251, 0.656, 25.039], [9.002, 7.048, 24.613], [0.251, 8.343, 24.989], [5.503, 7.051, 24.615], [3.812, 7.01, 21.161], [7.246, 8.342, 24.991], [7.256, 4.202, 21.394], [0.47, 1.913, 12.31], [7.491, 0.282, 17.341], [0.27, 4.163, 16.769], [2.173, 9.251, 19.124], [7.423, 3.14, 17.436], [8.68, 7.592, 17.401], [0.428, 7.124, 17.242], [7.44, 5.557, 17.741], [7.399, 7.698, 14.086], [1.537, 6.661, 12.452], [0.168, 0.227, 18.946], [5.311, 6.015, 16.903], [7.173, 7.022, 21.206], [5.619, 3.736, 16.23], [7.314, 1.071, 12.634], [3.813, 0.412, 19.11], [5.692, 9.698, 16.339], [0.504, 4.05, 14.256], [8.581, 3.536, 15.57], [0.683, 7.739, 14.824], [5.754, 1.687, 19.013], [9.37, 0.4, 11.267], [2.802, 9.157, 14.19], [1.438, 0.934, 15.003], [9.375, 1.314, 13.873], [4.948, 2.48, 14.592], [0.29, 5.17, 18.923], [-0.448, 1.305, 16.89], [6.74, 7.694, 16.201], [4.053, 8.191, 16.926]]}, "notes_on_the_results": {"known_limit": "Where our DFT code holds a lanthanide's 4f shell in the core, it uses pslibrary's PAW files with an added f projector. That projector was set by agreement with VASP, so a repeat in VASP isn't wholly independent. "}, "run_times": ["melt and quench of 2 cells with the learned potential PET-MAD, 64 runs (174 atoms): 3,325 to 5,804 s each on 4 vCPUs (AMD EPYC, Intel Xeon).", "r²SCAN relaxation in our DFT code, 128 runs (174 atoms): 193 to 1,130 s each on 16 vCPUs (AMD EPYC, Intel Xeon).", "HSE06 single point in our DFT code, 4 runs (174 atoms): 570 to 1,102 s each on 16 vCPUs (AMD EPYC, Intel Xeon)."]}